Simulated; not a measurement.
{"formula": "RuTe2", "space_group": "Pa-3", "property": "self-trapping of a carrier as a small polaron", "of": {"carrier": "hole"}, "method": {"name": "r²SCAN supercell at one k-point, searched from several distortions in PBEsol, with the carrier's self-interaction avoided by taking its energy from an orbital of the distorted, neutral cell and its forces from a run with a twentieth of it", "program": "VASP 6.6.1, with our DFT code for the permittivities", "known_error": "In 34 cases in oxides and halides, of which only three were free holes, it agreed with measurement on whether a carrier traps itself."}, "notes": ["The values leave out spin–orbit coupling.", "The remaining notes are on the crystal's structure and ground state.", "A real form can lie above another if it is made at high pressure or temperature. DFT can also misrank two forms, as r²SCAN puts rutile above anatase, and hcp Co above bcc."], "caution": "Some of these results are doubtful; see the notes after them.", "values": {"trapping_energy_eV": 0.0}, "structure": {"cell": {"a": 6.442}, "sites": [["Ru", "4a", 0, 0, 0], ["Te", "8c", 0.3734, 0.3734, 0.3734]], "relaxed_in": "r²SCAN", "starting_structure": "a measured one from the Crystallography Open Database"}, "ground_state": {"method": "r²SCAN", "program": "our DFT code", "energy_above_hull_meV_per_atom": 11, "magnetic_order": "none"}, "notes_on_the_results": {"notes": ["The supercell has 48 atoms, and its images lie 11.2 Å apart. In that cell, at one mean-value k-point, away from Γ, VASP relaxed five starting distortions with PBEsol, in which none bound the hole, and then the likeliest of them with r²SCAN. In r²SCAN, at that k-point, the undistorted cell's highest filled orbital is 80% on Ru and 20% on Te, counting only what lies within spheres about the atoms.", "No self-trapped hole was found. From the likeliest starting structure it spread too far to count as localised in both functionals, even when the forces that it exerts on the atoms were artificially increased. So the trapping energy is given as 0. A large polaron, wider than the cell, isn't ruled out.", "A starting distortion around a single atom was calculated for Ru and Te. Much of the valence-band top lies on Ru.", "The remaining notes are on the crystal's structure and ground state.", "The crystal lies 11 meV per atom above another structure of this formula, a measured one (COD 1528256) in space group Pnnm.", "In r²SCAN, a gap as narrow as this crystal's is often half the real one, or less."]}, "run_times": {"this_property": ["Our DFT code, r²SCAN single point (12 atoms, 32 k-points): 6 s on 4 vCPUs (AMD EPYC).", "Our DFT code, r²SCAN DFPT permittivity and Born charges with their ground state (12 atoms, 32 k-points): 7.3 min on 4 vCPUs (AMD EPYC).", "Our DFT code, r²SCAN DFPT Γ-point phonons with their ground state (12 atoms, 32 k-points): 5.4 min on 16 vCPUs (AMD EPYC)."]}}